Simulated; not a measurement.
{"formula": "Rb3NpS4", "space_group": "P2/c", "property": "refractive index and optical absorption", "method": {"name": "r²SCAN+rVV10 by independent particles, moved to HSE06's gap, without excitons, local fields, phonons or spin–orbit coupling", "program": "dft", "known_error": "We have no test on magnets, and in our tests on 54 other crystals with direct gaps over 1.2 eV, it missed the refractive index measured below the gap by 3% on average."}, "notes": ["In a magnet one shift for all transitions is crude, and those within an ion's own shell, which colour many such crystals, are missing. With Np, spin–orbit coupling could lower the edge by anything from almost nothing to about 1.2 eV, and no value from this spectrum is corrected for that. If p, d or f levels of Np form a band edge, spin–orbit coupling mixes them, which can brighten a weak or forbidden transition, though not one that parity forbids, and can shrink the spread between polarisations. r²SCAN+rVV10 misplaces the f levels of Np, so the transitions from or to them are unreliable.", "Spin–orbit coupling, which is left out, splits a partly filled f shell, and may change the gap and this spectrum markedly.", "The onsets share the error of HSE06's gap. We have no test on such magnets, and in our tests on four magnetic dioxides of actinides HSE06 missed the measured gap by 0.3 eV on average.", "The remaining notes are on the crystal's structure and ground state.", "A partly filled 5f shell has several states in r²SCAN, and a calculation can end in one that is up to 0.1 eV per atom above the lowest, with another gap and another ranking of the magnetic orders.", "The ground state's moments on neptunium are the spins alone, without the orbital moments that spin–orbit coupling brings. The real moments on neptunium, and their order, may be quite different, or they may vanish.", "r²SCAN puts the filled 5f levels of neptunium too high and the empty ones too low, so the real gap may be much wider than r²SCAN's.", "r²SCAN+rVV10 can choose the wrong magnetic order, or give one to a crystal that really has none."], "caution": "The crystal's structure or ground state is in some doubt; see the notes after the results.", "values": {"refractive_index_at_long_wavelengths": 2.52, "electronic_permittivity": 6.34, "refractive_index_at_589_nm": 2.3, "refractive_index_at_589_nm_by_polarisation": {"along c": 1.38, "along b": 2.7, "perpendicular to the bc plane": 2.63}, "birefringence_at_long_wavelengths": 0.677, "birefringence_at_589_nm": 1.321, "abbe_number": null, "onset_of_direct_absorption_at_1_per_μm_eV": 1.2, "onset_above_band_gap_eV": 0.05, "onset_of_direct_absorption_at_10_per_μm_eV": 1.35, "direct_absorption_at_589_nm_per_μm": 11, "efficiency_of_an_ideal_solar_cell_0.5_μm_thick_by_direct_absorption_percent": 31.3}, "structure": {"cell": {"a": 8.036, "b": 9.012, "c": 7.219, "beta": 109.18}, "sites": [["Rb", "2e", 0, 0.1071, 0.25], ["Rb", "2e", 0, 0.6128, 0.25], ["Rb", "2f", 0.5, 0.3902, 0.25], ["Np", "2f", 0.5, 0.8858, 0.25], ["S", "4g", 0.2864, 0.3119, 0.5524], ["S", "4g", 0.3186, 0.0985, 0.0023]], "relaxed_in": "r²SCAN+rVV10", "starting_structure": "a calculated one from the Alexandria database"}, "ground_state": {"method": "r²SCAN+rVV10", "program": "dft", "energy_above_hull_meV_per_atom": 44, "magnetic_order": "antiferromagnetic", "kind_of_order_is_decided_in_this_method": false}, "notes_on_the_results": {"notes": ["Every transition is moved up by 0.51 eV, which makes the least direct gap 1.20 eV, as in HSE06. The band gap in HSE06 is 1.15 eV, and without phonons nothing is absorbed between the two.", "The transition across r²SCAN+rVV10's least direct gap is weak: its Kane energy 2|p|²/m is 0.07 eV, as a mean over polarisations. No transition at that point up to 3.0 eV higher has a mean Kane energy of 1 eV.", "Some polarisation reaches 1 per μm at 1.20 eV, and at 1.70 eV all of them do, a spread of 0.49 eV. The first polarisation lies along b and the last along a, 90° apart.", "Up to 8 eV, the mean ε₂, smoothed by 0.1 eV, has peaks of 8.5 at 1.5 eV, 2.7 at 2.3 eV, 3.5 at 3.2 eV and 4.0 at 5.9 eV.", "Light of 589 nm lies above the direct gap, so the index there is the real part of a complex one, which we haven't tested and which can change fast with the wavelength. The mean index doesn't rise from 656 nm to 486, where it is 2.17 and 2.06, so it has no Abbe number.", "Sunlight (AM1.5G) offers 42.4 mA/cm² above the band gap of 1.15 eV, of which a film 500 nm thick on a mirror, with no reflection at its front, absorbs 39.7 by direct transitions. With only the radiative loss of a perfect absorber with that gap, a film's efficiency would be 31.3%.", "The remaining notes are on the crystal's structure and ground state.", "The magnetic order is undecided, since the lowest states are too close to rank with confidence.", "The ground state's band edges weren't searched for again with spin–orbit coupling, so its gap with that may be too wide."]}, "run_times": {"this_property": ["HSE06 single point with band energies, 2 runs (32 atoms, 8 k-points, bands at 5 k-points, spin-polarised): 14 to 23 min each on 32 vCPUs (Intel Xeon).", "PBEsol+U single point, 2 runs (32 atoms, 4 k-points, spin-polarised): 35 s to 2.0 min each on 4 vCPUs (Intel Xeon).", "PBEsol+U search for the lowest filling of the orbitals (32 atoms, 4 k-points, spin-polarised, light settings): 8.4 min on 4 vCPUs (Intel Xeon).", "r²SCAN+rVV10 single point with independent-particle optics, 2 runs (32 atoms, 40 k-points, spin-polarised): 5.0 min (1 k-point for the optics, 99 empty bands) and 88 min (219 empty bands, k·p interpolation between the k-points) on 16 vCPUs (Intel Xeon).", "Together these used 45 vCPU-hours."]}}